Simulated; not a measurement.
{"formula": "SrCuGa4", "space_group": "Cmcm", "property": "electric field gradients and quadrupole couplings", "method": {"name": "r²SCAN", "program": "dft", "known_error": "In our tests on 74 crystals, 83 quadrupole couplings of various elements lay typically 10% from the measured ones, and within 25% four times in five, though small ones can be far off."}, "caution": "Some of these results are doubtful; see the notes after them.", "structure": {"cell": {"a": 4.228, "b": 15.878, "c": 6.803}, "sites": [["Sr", "4c", 0, 0.3807, 0.25], ["Cu", "4c", 0, 0.7245, 0.25], ["Ga", "4a", 0, 0, 0], ["Ga", "4c", 0, 0.5722, 0.25], ["Ga", "8f", 0, 0.1854, 0.0572]], "relaxed_in": "r²SCAN", "starting_structure": "a calculated one from the Alexandria database"}, "values": {"sites": null}, "ground_state": {"method": "r²SCAN", "program": "dft", "energy_above_hull_meV_per_atom": 107, "magnetic_order": "none"}, "notes_on_the_results": {"notes": ["The gradients are for atoms at rest. Vzz is the tensor's principal value of largest size, in 10²¹ V/m², and η its asymmetry. C_Q is the size of eQVzz/h, for ⁶³Cu, which has spin 3/2 and Q = −220 mb (Stone, IAEA, INDC(NDS)-0833, 2021). A site's number counts its element's sites in the structure's order. None is given as a value, since a gradient at Cu didn't settle.", "The gradient at Cu didn't settle, since its Vzz of about +0.35 changes by 0.11 on a coarser mesh of k-points.", "Vzz at other sites: Sr +2.70, Ga1 −3.43 (with η = 0.98, so of unsure sign), Ga2 −6.51, Ga3 −6.06.", "At another element's site that isn't called unsure, a coarser mesh of k-points may change the gradient by up to a quarter, or by 0.04 × 10²¹ V/m² where it is small."]}, "run_times": {"this_property": ["r²SCAN single point with electric field gradients (12 atoms, 800 k-points): 25 s on 16 vCPUs (Intel Xeon).", "r²SCAN single point with electric field gradients (12 atoms, 384 k-points): 22 s on 4 vCPUs (AMD EPYC).", "Together these used 8.1 vCPU-minutes."]}}